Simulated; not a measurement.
{"material": "amorphous Nb₆₃Ti₃₇ oxide", "family": "optical oxide films and glasses", "design": {"base": "Ti", "second": "Nb", "second_percent": 63, "third": null, "third_percent": 0, "fourth": null, "fourth_percent": 0}, "nominal_atomic_percent": {"Nb": 19.0, "O": 69.83, "Ti": 11.16}, "method": "One cell of this glass, which learned potentials quenched from the melt and DFT then relaxed. One cell's values scatter about the glass's. Springs kept the hot anions from pairing. So fast a quench leaves more disorder than a real glass has, and the composition may really crystallise or unmix. VASP then calculated the cells in r²SCAN+rVV10 at one k-point, without spin. A learned potential proposes how the ions follow a strain or a field, and directions in which it slides are pinned. That can leave one cell's modulus a fifth too high. The moduli are Voigt's averages, an upper bound. Neighbours are counted within 1.32 times the cation's usual distance to its three nearest anions, and their means are over the cations. The mean bond length averages each kind of bond's median. The formation energy is from the elements' crystals and molecules, with no correction. The electrons' responses are plain r²SCAN's. The spectrum is of independent electrons on a finer mesh, with the empty bands raised by HSE06's shift. Tauc's line is fitted where α is 30,000 to 200,000 per cm, and no gap is given where it ends well below the cells' lowest transitions. The index is at 633 nm, from ε∞ in a finite field, with that spectrum's dispersion.", "check_against_measurements": {"summary": "Against measurements on dense films and bulk glasses of oxides and oxynitrides, this method's mean error, and its root-mean-square error in a change, were: density 1% low and 5% (45 cases); Young's modulus 18% low and 21% (29 cases); index 1% high and 3% (34 cases); dielectric constant κ 3% low and 37% (76 cases); Tauc gap 13% low and 23% (31 cases, and 1 with no value). Over amorphous materials of all sorts, they were 1% high and 2% for 50 bond lengths, and 1% high and 13% for 53 coordination numbers. No formation energy or thermal conductivity was compared.", "properties": {"density": {"bar": "met", "least_change_taken_as_resolved": "12%"}, "Young's modulus": {"bar": "missed, with an error in a change of 21% (23% among films), against a bar of 11% and 64% for predicting no change", "least_change_taken_as_resolved": "26%"}, "refractive index": {"bar": "missed, with an error in a change of 4.1% among films, against a bar of 3.5% and 19% for predicting no change", "least_change_taken_as_resolved": "7%"}, "dielectric constant κ": {"bar": "missed, with an error in a change of 37% (45% among films), against a bar of 15% and 90% for predicting no change", "least_change_taken_as_resolved": "57%"}, "Tauc gap": {"bar": "missed, with an error in a change of 23%, against a bar of 9% and 39% for predicting no change", "least_change_taken_as_resolved": "26%"}, "mean bond length": {"bar": "missed, with an error in a change of 2.7% among films, against a bar of 2% and 22% for predicting no change", "least_change_taken_as_resolved": "4%"}, "mean coordination number": {"bar": "missed, with an error in a change of 13% (15% among films), against a bar of 10% and 69% for predicting no change", "least_change_taken_as_resolved": "17%"}}}, "atoms_in_the_cell": {"Nb": 20, "O": 72, "Ti": 11}, "density_g_per_cm3": 4.105, "youngs_modulus_gpa": 84.898, "mean_coordination": 5.71, "mean_bond_length_angstrom": 1.962, "formation_energy_ev_per_atom": -2.972, "static_dielectric_constant": 21.521, "refractive_index": 2.197, "tauc_gap_ev": 4.067, "bulk_modulus_gpa": 61.942, "shear_modulus_gpa": 33.383, "electronic_dielectric_constant": 4.568, "hse06_gap_between_levels_at_gamma_ev": 4.076, "failures": [], "structure_from_the_learned_potential": {"cubic_cell_side_angstrom": 11.294, "positions_angstrom": {"Nb": [[2.461, 0.698, 3.077], [5.503, 8.47, 1.855], [0.667, 8.574, 7.167], [6.705, 4.409, 4.079], [2.31, 6.923, 10.157], [5.912, 1.503, 6.439], [1.597, 8.865, 1.228], [8.112, 7.675, 4.0], [5.428, 6.698, 10.06], [5.172, 0.436, 0.387], [5.777, 10.291, 8.735], [11.28, 2.725, 1.316], [8.81, 5.366, 0.715], [9.98, 4.428, 3.716], [8.059, 5.637, 8.861], [3.584, 3.513, 5.376], [11.232, 7.411, 4.212], [8.938, 9.719, 8.961], [9.364, 2.987, 6.724], [11.165, 11.23, 5.692]], "O": [[0.837, 4.339, 7.794], [6.059, 3.575, 2.463], [5.082, 6.754, 6.378], [8.362, 3.765, 4.792], [8.32, 4.541, 7.365], [7.988, 1.529, 6.481], [1.101, 10.467, 6.947], [7.086, 10.031, 9.922], [0.637, 6.793, 6.117], [6.069, 11.252, 5.427], [11.136, 9.314, 0.955], [5.438, 10.394, 1.694], [4.516, 10.94, 10.133], [9.665, 6.907, 1.022], [3.274, 4.445, 1.696], [8.41, 3.383, 0.355], [9.659, 10.454, 6.86], [8.222, 7.312, 8.384], [4.655, 9.702, 7.091], [10.309, 2.645, 3.269], [10.77, 1.579, 6.334], [0.9, 5.87, 9.79], [3.778, 6.451, 8.877], [0.906, 0.397, 4.14], [2.068, 8.744, 10.623], [2.195, 8.006, 8.092], [6.978, 0.825, 0.23], [6.787, 6.283, 4.48], [10.389, 1.134, 1.221], [7.466, 8.111, 2.249], [9.448, 11.29, 4.498], [5.353, 8.257, 8.881], [9.622, 5.141, 10.025], [10.648, 8.584, 8.388], [2.996, 5.006, 6.38], [6.158, 5.383, 8.9], [7.794, 1.625, 2.643], [10.041, 3.008, 8.428], [3.582, 8.384, 1.74], [1.771, 3.335, 5.094], [4.746, 4.84, 4.398], [10.566, 4.091, 5.686], [7.316, 5.955, 10.968], [7.388, 10.113, 7.548], [7.897, 9.078, 5.131], [3.987, 6.223, 11.201], [0.319, 5.486, 3.883], [5.868, 8.069, 0.101], [1.786, 6.808, 0.859], [1.108, 8.125, 2.987], [2.956, 6.451, 3.729], [5.128, 6.593, 2.478], [11.231, 9.019, 5.33], [1.529, 2.27, 2.175], [6.053, 3.171, 5.471], [9.591, 11.222, 9.406], [8.761, 10.447, 1.885], [2.078, 10.617, 1.877], [4.041, 2.043, 6.506], [5.845, 0.915, 8.198], [3.753, 2.327, 3.661], [8.276, 5.041, 2.628], [9.072, 8.822, 10.689], [0.445, 3.172, 10.777], [9.434, 6.428, 4.662], [10.545, 4.505, 1.631], [3.716, 1.18, 1.48], [3.509, 10.969, 4.298], [9.812, 8.293, 3.179], [5.397, 8.626, 4.033], [5.309, 2.538, 0.412], [3.396, 8.294, 5.541]], "Ti": [[4.488, 9.76, 5.194], [8.173, 10.757, 5.918], [4.573, 6.833, 4.535], [7.151, 2.448, 1.115], [4.082, 7.777, 7.392], [11.198, 4.204, 9.397], [9.273, 0.642, 2.693], [1.119, 4.86, 6.127], [4.253, 3.022, 1.96], [3.292, 6.297, 1.969], [9.357, 8.855, 1.132]]}}, "structure_relaxed_by_dft": {"cubic_cell_side_angstrom": 11.268, "positions_angstrom": {"Nb": [[2.464, 0.715, 3.071], [5.463, 8.471, 1.859], [0.681, 8.55, 7.157], [6.709, 4.402, 4.063], [2.297, 6.912, 10.123], [5.875, 1.482, 6.41], [1.56, 8.88, 1.202], [8.086, 7.674, 3.997], [5.426, 6.679, 10.065], [5.179, 0.445, 0.382], [5.784, 10.249, 8.729], [11.196, 2.679, 1.288], [8.844, 5.351, 0.693], [9.977, 4.425, 3.69], [8.044, 5.635, 8.821], [3.605, 3.513, 5.361], [11.213, 7.406, 4.203], [8.943, 9.691, 8.94], [9.321, 2.988, 6.679], [11.168, 11.212, 5.698]], "O": [[0.839, 4.279, 7.73], [6.047, 3.576, 2.447], [5.08, 6.733, 6.366], [8.342, 3.741, 4.792], [8.301, 4.566, 7.305], [7.96, 1.523, 6.459], [1.117, 10.449, 6.957], [7.085, 9.982, 9.924], [0.64, 6.781, 6.095], [6.061, 11.204, 5.395], [11.074, 9.349, 0.992], [5.437, 10.387, 1.71], [4.518, 10.915, 10.113], [9.671, 6.898, 1.082], [3.256, 4.445, 1.691], [8.48, 3.35, 0.39], [9.655, 10.422, 6.854], [8.165, 7.33, 8.392], [4.68, 9.662, 7.079], [10.266, 2.634, 3.249], [10.741, 1.587, 6.323], [0.921, 5.826, 9.722], [3.792, 6.418, 8.871], [0.913, 0.415, 4.133], [2.029, 8.745, 10.579], [2.207, 7.978, 8.088], [6.995, 0.824, 0.222], [6.783, 6.266, 4.481], [10.31, 1.073, 1.223], [7.433, 8.065, 2.252], [9.425, 11.248, 4.499], [5.338, 8.236, 8.882], [9.612, 5.153, 9.992], [10.639, 8.543, 8.38], [3.004, 5.004, 6.361], [6.155, 5.348, 8.905], [7.751, 1.631, 2.66], [9.967, 3.014, 8.406], [3.552, 8.367, 1.718], [1.786, 3.36, 5.025], [4.747, 4.834, 4.371], [10.549, 4.076, 5.644], [7.311, 5.925, 10.979], [7.394, 10.107, 7.554], [7.859, 9.044, 5.167], [3.96, 6.239, 11.195], [0.344, 5.48, 3.862], [5.865, 8.049, 0.113], [1.741, 6.805, 0.83], [1.102, 8.097, 2.957], [2.928, 6.442, 3.742], [5.083, 6.585, 2.486], [11.238, 9.016, 5.321], [1.487, 2.239, 2.118], [6.001, 3.155, 5.44], [9.588, 11.186, 9.418], [8.633, 10.399, 1.898], [2.096, 10.605, 1.859], [4.006, 2.015, 6.483], [5.838, 0.909, 8.169], [3.743, 2.333, 3.641], [8.263, 5.011, 2.629], [9.061, 8.779, 10.673], [0.396, 3.132, 10.73], [9.43, 6.403, 4.626], [10.557, 4.508, 1.63], [3.731, 1.195, 1.482], [3.505, 10.952, 4.291], [9.779, 8.334, 3.217], [5.382, 8.6, 4.025], [5.319, 2.535, 0.389], [3.364, 8.29, 5.547]], "Ti": [[4.484, 9.738, 5.187], [8.164, 10.74, 5.91], [4.547, 6.812, 4.527], [7.162, 2.446, 1.115], [4.079, 7.758, 7.387], [11.172, 4.167, 9.337], [9.21, 0.595, 2.69], [1.134, 4.85, 6.075], [4.261, 3.031, 1.943], [3.24, 6.293, 1.96], [9.297, 8.824, 1.145]]}}, "run_times": ["melt and quench on the learned potential PET-MAD-S 1.6, 6 runs (96 to 103 atoms): 3,905 to 5,103 s each on 4 vCPUs (Intel Xeon).", "r²SCAN+rVV10 relaxation in VASP, 6 runs (96 to 103 atoms): 525 to 2,085 s each on 16 vCPUs (AMD EPYC, Intel Xeon).", "r²SCAN response to a field in VASP, 4 runs (96 to 103 atoms): 1,938 to 4,018 s each on 16 vCPUs (AMD EPYC, Intel Xeon).", "r²SCAN+rVV10 force constants in VASP, 4 runs (96 to 103 atoms): 627 to 837 s each on 16 vCPUs (AMD EPYC, Intel Xeon).", "r²SCAN+rVV10 elastic constants in VASP, 5 runs (96 to 103 atoms): 977 to 2,019 s each on 16 vCPUs (AMD EPYC, Intel Xeon).", "HSE06 levels in VASP, 4 runs (96 to 103 atoms): 210 to 528 s each on 16 vCPUs (AMD EPYC, Intel Xeon).", "r²SCAN optical spectrum in VASP, 4 runs (96 to 103 atoms): 498 to 1,816 s each on 16 vCPUs (AMD EPYC).", "r²SCAN response to a field in VASP (again, by damped steps, as the Born charges had missed their sum rule) (103 atoms): 5,312 s on 16 vCPUs (AMD EPYC).", "r²SCAN response to a field in VASP (again, by damped steps, as the Born charges had missed their sum rule), with no result: 7,841 s on 16 vCPUs (AMD EPYC).", "r²SCAN+rVV10 elastic constants in VASP, with no result: 1,165 s on 16 vCPUs (AMD EPYC)."]}